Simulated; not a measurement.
{"formula": "Bi6CoO8(SO4)2", "space_group": "C2", "property": "magnetic ordering temperature, exchange couplings and magnons", "method": {"name": "r²SCAN+U (U = 2.3 eV on Co) fit to collinear orders' energies, with a classical Monte Carlo", "program": "The DFT code and UppASD 6.0.2", "known_error": "On oxides and fluorides with a U it was mostly too low, and came within a quarter of the measured ordering temperature for 7 of 9 in our first test but only 1 of 11 in a second, where it gave 0.1 to 2 times the measured one, and it was far too high for a ferromagnetic iodide."}, "notes": ["These values belong to the calculated collinear order, which may well not be the real one, and another order would have others.", "The couplings are from the energies of collinear orders, with the relaxed crystal held. 8 runs were made, in cells of up to 50 atoms. The k-meshes have 12 to 15 points.", "The model leaves out anisotropy, which can hold a collinear order against a small gain.", "The Curie–Weiss temperature is much rougher than an ordering temperature, and can have the wrong sign where couplings compete.", "A coupling's neighbours are the number of such pairs that an atom of its first site has, on average.", "With the same couplings, quantum spins S would have mean-field and Curie–Weiss temperatures (S + 1)/S times as large as these classical ones.", "With a U the couplings and magnons may still be too strong. Classical spins order too low, which can hide that in the temperature.", "The values leave out spin–orbit coupling.", "The remaining notes are on the crystal's structure and ground state.", "In our tests on oxides, the gap in r²SCAN with a U missed measured ones by 0.5 eV on average, and was about as often too wide as too narrow.", "With spin–orbit coupling a gap in r²SCAN+U is usually too narrow, so it needn't be nearer the real one than the gap without.", "r²SCAN+U can choose the wrong magnetic order, or give one to a crystal that really has none."], "caution": "Some of these results are doubtful; see the notes after them.", "values": {"curie_temperature_K": null, "mean_field_temperature_K": null, "curie_weiss_temperature_K": -1.2, "model_keeps_the_order": false, "magnon_bandwidth_meV": null, "mean_spins_with_what_they_induce_μB": {"Co": 3.0}, "chief_couplings": [{"pair": "Co–Co", "distance_Å": 5.6, "neighbours": 2, "J_meV": -0.15}, {"pair": "Co–Co", "distance_Å": 8.16, "neighbours": 4, "J_meV": 0.0}]}, "structure": {"cell": {"a": 15.323, "b": 5.596, "c": 11.209, "beta": 131.03}, "sites": [["Bi", "4c", 0.0212, -0.005, 0.6934], ["Bi", "4c", 0.1541, 0.5, 0.6459], ["Bi", "4c", 0.1601, 0.5781, 0.994], ["Co", "2a", 0, 0.024, 0], ["S", "4c", 0.1496, 0.4608, 0.2885], ["O", "2b", 0, 0.2698, 0.5], ["O", "2b", 0, 0.7503, 0.5], ["O", "4c", 0.0695, 0.4877, 0.3196], ["O", "4c", 0.0911, 0.9278, 0.9465], ["O", "4c", 0.1186, 0.2372, 0.1944], ["O", "4c", 0.1324, 0.6677, 0.1909], ["O", "4c", 0.163, 0.7271, 0.8129], ["O", "4c", 0.1727, 0.2308, 0.8156], ["O", "4c", 0.2294, 0.9447, 0.5661]], "relaxed_in": "r²SCAN+U (U = 2.3 eV on Co)", "starting_structure": "a calculated one from the Materials Project"}, "ground_state": {"method": "r²SCAN+U", "program": "dft", "energy_above_hull_meV_per_atom": 0, "magnetic_order": "ferromagnetic", "kind_of_order_is_decided_in_this_method": false}, "notes_on_the_results": {"notes": ["They are fitted to E = −Σ J e·e over pairs of unit vectors, so a positive J favours parallel spins. There are 3 couplings, out to 8.9 Å, which take in those of longer bonds. Of the couplings, 1 is too small to tell from none, and taken as none. The fit misses the energies by 0.00 meV per spin, where those energies span 0.31 meV per spin. One of the orders lies 0.31 meV per spin below the calculated order.", "All of one atom's couplings add up to: Co −0.32 meV.", "Cooled in UppASD, the model ends in a spiral or canted state, 0.31 meV per spin below this order. In that state the Co–Co pairs at 5.60 Å that are parallel in this order have a mean cosine of −1.00, and the Co–Co pairs at 8.16 Å that are parallel in this order have a mean cosine of 0.00.", "In a classical Monte Carlo (UppASD) it is disordered even at a twenty-fifth of the 1.2 K of mean field, so no ordering temperature or magnons are given. Its couplings of over a twentieth of the strongest join the spins only into chains.", "The remaining notes are on the crystal's structure and ground state.", "The magnetic order is undecided, since the lowest states are too close to rank with confidence."]}, "run_times": {"this_property": ["r²SCAN+U single point, 8 runs (50 atoms, spin-polarised): from 42 s to 1.8 min (both of those: 12 k-points) on 16 vCPUs (AMD EPYC), summing to 8.8 min.", "UppASD, classical Heisenberg Monte Carlo temperature scan with the model's ground state (1 spin and 3 couplings per cell, supercells of some thousands of spins): 13 s on 16 vCPUs (AMD EPYC).", "Together these used 2.4 vCPU-hours."]}}